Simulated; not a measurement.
{"formula": "La3RhGa3Sn2", "space_group": "P-62m", "property": "orbital make-up of the electronic states", "method": {"name": "r²SCAN, with Löwdin's projections of the states", "program": "our DFT code", "known_error": "In our tests on 61 crystals, our DFT code and VASP agreed within 0.05 eV on a centre and 1 point on a share nine times in ten, but another choice of orbitals often changes a share by 10 to 60% of itself, and typically moves a centre by 0.1 eV, or by 0.3 for an early metal's d and 0.7 for a metal's p."}, "notes": ["Our DFT code projects the states on free atoms' orbitals, made orthogonal by Löwdin's method, and our own script averages over energy, so counts and shares are approximate.", "A shell's centre is the mean energy of the middle 80% of its filled states, over all its element's atoms, and its marks are the means around their 10% and 90% points. Its count includes its share of the bonds, so a formally empty shell has one too.", "Energies are from the Fermi level, and states are counted down to −12 eV, or −17 for La 5d, Ga 4s, Ga 4p, Sn 5s and Sn 5p. A shell may have gaps between its marks, so its centre is a mean and needn't be a level. Weight in a distant band can pull a mark far out, and the centre too.", "Densities of states are of both spins, and are converged to about 5%, except beside narrow peaks and in dips. Those at the Fermi level are averaged over about 0.1 eV, so beside a steep edge they take in its tail.", "The rest of the states lies in shells that aren't named, such as most elements' outer s, or in no orbital, as between the atoms. Most metals' empty p shells aren't projected on, so their neighbours' counts and shares take in part of that weight.", "The d shell of La is wide enough to take in part of the neighbours' states, so its weight in the filled states and at the Fermi level can be too high.", "The f shell of La is empty in the free atom, so its count is mixed in from other states, and its weight in the filled states and at the Fermi level depends much on the projection.", "These states are calculated without spin–orbit coupling, which would split Sn 5p."], "structure": {"cell": {"a": 7.543, "c": 4.538}, "sites": [["La", "3f", 0.3845, 0, 0], ["Rh", "1a", 0, 0, 0], ["Ga", "3g", 0.7875, 0, 0.5], ["Sn", "2d", "1/3", "2/3", 0.5]], "relaxed_in": "r²SCAN", "starting_structure": "a calculated one from the Alexandria database"}, "values": {"filled_shells": {"La 5d": {"electrons_per_atom": 2.2, "centre_eV": -2.29, "lower_mark_eV": -6.7, "upper_mark_eV": -0.4}, "La 4f": {"electrons_per_atom": 0.2, "centre_eV": -1.75, "lower_mark_eV": -4.4, "upper_mark_eV": -0.4}, "Rh 4d": {"electrons_per_atom": 8.2, "centre_eV": -2.59, "lower_mark_eV": -3.8, "upper_mark_eV": -1.5}, "Ga 4s": {"electrons_per_atom": 1.2, "centre_eV": -6.26, "lower_mark_eV": -8.7, "upper_mark_eV": -2.1}, "Ga 4p": {"electrons_per_atom": 2.0, "centre_eV": -2.88, "lower_mark_eV": -7.2, "upper_mark_eV": -0.7}, "Sn 5s": {"electrons_per_atom": 1.3, "centre_eV": -7.3, "lower_mark_eV": -8.5, "upper_mark_eV": -4.4}, "Sn 5p": {"electrons_per_atom": 2.7, "centre_eV": -2.05, "lower_mark_eV": -4.7, "upper_mark_eV": -0.8}}, "states_at_the_fermi_level_per_eV_per_atom": 0.42, "mean_states_per_eV_per_atom_in_ranges_from_the_fermi_level": {"−1.5 to 0 eV": 0.55, "−0.3 to 0 eV": 0.37, "0 to 0.3 eV": 0.42, "0 to 1.5 eV": 0.62}, "shares_at_the_fermi_level_percent": {"La 5d": 44, "Ga 4p": 17, "Rh 4d": 15, "Sn 5p": 7, "Ga 4s": 6, "La 4f": 4, "Sn 5s": 2, "the rest": 4}, "states_at_the_fermi_level_per_eV_per_atom_of_its_element": {"La 5d": 0.54, "La 4f": 0.054, "Rh 4d": 0.57, "Ga 4s": 0.08, "Ga 4p": 0.21, "Sn 5s": 0.037, "Sn 5p": 0.14}}, "ground_state": {"method": "r²SCAN", "program": "our DFT code", "energy_above_hull_meV_per_atom": 86, "magnetic_order": "none"}, "notes_on_the_results": {"notes": ["Within 1.5 eV of the Fermi level the density of states, per eV and atom and averaged over about 0.1 eV, is highest (0.93) at −1.45 eV. Within 1.5 eV of the Fermi level it is lowest (0.31) at −0.25 eV."]}, "run_times": {"this_property": ["Our DFT code, r²SCAN single point with density of states (9 atoms, 288 k-points, 1,500-point k-mesh for the density of states): 44 s on 16 vCPUs (Intel Xeon)."]}}